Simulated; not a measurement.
{"film": "TiSi", "face": "TiSi(210)", "precursor": "Ti(N(CH3)2)4", "co_reactants": ["SiHCl3", "H2"], "about": "A calculated cycle of thermal atomic layer deposition (ALD), in growth on one face of the film itself, so it says nothing of nucleation on another material. Its values are calculated, and use a measurement only where they say so. The precursor and the process may never have been tried, and volatility wasn't calculated. * marks an adsorbed species, (g) a gas and (s) a solid. Formulas show which atoms are joined, and no multiple bonds.", "caveat": "In rev-vdW-DF2's tests of this slab with Cl, CO and an adatom, a finer k-mesh than the energies' moved an energy of adsorption by up to 0.005 eV (0.3%), a wider cell (where the site was the same) by 0.006 eV (0.4%), and more held layers by 0.03 eV (1.6%), where the percentages are of those energies' mean size.", "series": ["Thermal ALD on TiSi(210) with SiHCl3 and then H2, in which the metal's precursor changes", "Thermal ALD on TiSi(210) from Ti(N(CH3)2)4, in which the co-reactant changes", "Thermal ALD from Ti(N(CH3)2)4 and SiHCl3 and then H2, in which the film or its face changes"], "conditions": "Ti(N(CH3)2)4 at 10 Pa for 2 s, then SiHCl3 at 100 Pa for 10 s, then H2 at 100 Pa for 10 s, each followed by 5 s in vacuum.", "method": {"slab": "The slab was cut from the crystal at rev-vdW-DF2's lattice (a = 6.520, b = 3.632, c = 4.994 Å), and is 8.2 Å thick, with its lowest 56% of atoms held and Si outermost. In rev-vdW-DF2 it had the lowest surface energy of 38 endings of 9 low-index faces that aren't polar, each in its smallest cell, at chemical potentials midway between those of the film's equilibria with its two neighbouring solids.", "dft": "Plane-wave PAW DFT in our DFT code. Each adsorbed fragment and each step was calculated alone on a slab about 11 to 14 Å wide. Learned potentials proposed poses and paths, and rev-vdW-DF2 gave the structures and the adsorbates' harmonic vibrations. r²SCAN+rVV10, optB88-vdW and RPBE are single points on those. optB88-vdW is close kin to rev-vdW-DF2, so their agreement shows little. RPBE has no dispersion, and can leave a molecule unbound on those structures, which acts as a false barrier to its landing, so its kinetics means little for bulky precursors.", "network": "The steps were listed by rule: the loss of each ligand, the scissions of small fragments, chosen transfers of H and of ligands, and the ways to volatile products. A step outside that list may be faster. A metal complex or silane that any of our cycles doses is taken only in the pose in which it lands, even where a step makes it on the face. Some have a form that is lower by 0.2 to about 2 eV, so such a step can be far too slow. A larger ligand breaks down only by the one or two routes that a rough search with the learned potential PET-MAD found easiest, and takes H in one order. That choice matters: for one Ru precursor, adding other cycles' carbon fragments cut the growth 7 to 600 times, and the precursor's own deposition thousands of times.", "rates": "Harmonic transition-state theory, on the adsorbates' own modes less a saddle's lowest, with those under 50 cm⁻¹ raised to that, and ideal gases with their full entropy. There's no tunnelling, and equivalent paths count once. Diffusion and a molecule's landing in its adsorbed state are assumed to have no barrier. An atom joins or leaves a solid, with no barrier, as a bare adatom. On a flat face a lone one usually lies well above the solid, so the last ligand may leave more easily at a real step or island. A metal atom can also do so with one of the face's O, as at a kink, and in a further run with one halogen. Either can give etching, which may or may not be real. Where DFT's layers of a compound film's own elements, or of Al or Zn, gather into islands, atoms also pass straight between those and the solids, which can speed etching as well as growth, though a step's values are a lone adatom's. Other atoms first have to leave theirs.", "simulation": "Our own mean-field rate equations, with 15 sites a nm² and nothing fitted to measurements, ran from the clean face for up to 100 cycles. Residues can go on building up for thousands, so even a growth that isn't marked as still changing may later fall, or stop. By-products never return, one with a metal, Si or B but no C or H leaves no faster than its vapour pressure in that functional allows (where it isn't also a reactant, and the calculated solids and 100 Pa of O2 can make it up; RPBE's is often many powers of ten above the others', and can give false etching), and the face keeps its structure. In a cycle, residues stay on top and block the face, and a solid that their chemical potentials favour is only noted. The precursor was also run by itself, on the steps that all its cycles on this face share, and once more with its metal's carbides, nitrides, oxides and phosphides free to grow and one atomic layer of the film within reach. Any carbon of its own can also become graphite, with no barrier, in a third such run, and in no other. In those three its own O, and its N except on a nitride, are crowded as its other fragments are. No other solid has a surface of its own, so the model can miss the growth of an oxide that ends a real window. The cycles ended sooner only where they repeated exactly, or were very slow to integrate. Any others are marked as still changing if their deposit varied by over 5% plus 0.005 atoms a nm² in the last 30, unless they swing. A swing's mean can depend on the time steps. The metal and each calculated compound of the film's two elements can grow, with no barrier to nucleation or to mixing, though a bare metal atom reaches a compound only through its pure solid, and one atomic layer of the earlier film can react in each cycle, or in the whole of a reactant's run by itself. Many windows rest on that depth. Si or B that nothing takes up stays adsorbed, so its dose limits itself by assumption. Bare foreign adatoms that are under 1e-20 a site name no solid, unless the face also holds islands of them, or bare carbon chains.", "crowding": "A fragment's binding weakens as in DFT's layers of it, or of one with the same two or more atoms other than H, and steeply beyond the densest, which a small cell can make too sharp for a large ligand. Any other, and NH3, is raised by the layer's spreading pressure times its van der Waals footprint, and if it's volatile by at most its binding. Any attraction in DFT's layers is left out, unless single atoms gather into islands. A gas with a calculated vapour pressure counts as volatile above 1e-4 Pa, a sharp switch that can itself start or stop the growth. Only this cycle's own layers lend their curves, so another cycle on this face may crowd the same fragment differently. A molecule that may lie on top of the layer takes almost no room, so one that evaporates slowly can pile up past a layer. A metal complex's saddle is raised as its reactants are, and any other by the mean of its two sides. There are no hydrogen bonds between unlike species, so NH3 and H2O are hindered too much. In 5678 of our rev-vdW-DF2 calculations of a fragment or a saddle in a layer of another, made after this rule was chosen, the mean rise was 0.52 eV, and 0.80 eV by this rule, whose mean error was 0.50 eV (77% of the rises' mean size). 40% of those layers were of O, CO, Cl or F, and 75% on pure metals. A full layer can jam, since a step's products need their whole size in it, which can give a false lack of growth. Growth can be very sensitive to those sizes: making one residue 7% smaller cut one cycle's a hundredfold, and giving fragments that differ only in H their own sizes, in place of one, moved some onsets by over 200 K, in several functionals alike. The model also assumes that H crowds only H, that bare metal atoms crowd only each other, that a co-reactant's own O, N, halogen, Si, B, Al or Zn species crowd only each other (but for O beside a halide or oxide precursor), and that all the rest crowd each other. In DFT's layers those groups do crowd each other. The assumption stands in for a real layer's defects and for reactions on top of it, so the groups' amounts can add up to more than a real face holds. One further run has a single group. Where a layer was calculated in two cells, and its lone fragment binds more strongly in the wider one than in the narrower, that gain is left out, as is any smaller repulsion."}, "checks_against_measurements": ["This model missed our pass mark against published processes (70% of each outcome right, and temperatures within 50 K, better than guessing their median and 75% in order). So did an earlier version, whose cases guided its changes. It ran at its own doses, on flat faces, and is fitted to no case, but wasn't built blind to any. Growth counted, self-limited or not, at any temperature that the paper tried, unless one foreign solid stayed favoured. The figures are rev-vdW-DF2's. Its new cases are too few for a pass. Of 6 processes that grew the metal, it grew it in 3, but all of those are just old cases with one more dose. In 6 that grew an oxide or a nitride, it grew no metal, but nothing else either. For 7 precursors, its temperatures of decomposition were a mean 219 K from the published ones (42% of the absolute temperature; +162 K with its sign), or 120 K (23%; +40 K) if their carbon can become graphite, against 85 K for guessing their median. Many of the published ones are only upper bounds, and one is disputed. On the old cases, which are no test of the changes, it grew the metal in 19 of the 24 that did (RPBE in 4, and rev-vdW-DF2 in 2 if every adsorbate crowds every other), and wrongly in 3 of the 11 that didn't. It was off by 78 K (16%; +58 K) in 18 lowest reported temperatures of growth, against 47 K for guessing, and by 267 K (50%; +255 K) in 8 of decomposition, or 126 K (24%; +37 K) with graphite, against 86 K. Temperatures outside 50 to 650 °C count as those ends, and without graphite 9 of the 15 precursors didn't decompose below 650 °C. Most of the processes that grew the metal burn the ligands of Ru, Rh or Ir, and none confirms the model's growth from a chloride, or of a silicide or an aluminide.", "The model also missed our pass mark on published processes for Co, Cu, Ni, Pt, W and four nitrides, with no silicide or aluminide among them. They were listed beforehand, but the model was then changed after runs on closely related cycles, and a few weren't calculated. In rev-vdW-DF2 it grew the metal in 13 of 15 that did (7 if every adsorbate crowds every other, and 4 in RPBE), though two of those were only a Cu precursor's own decomposition. The count stayed at 13 until more of nitrogen's steps were added, which made it 14, but that came after these results had been seen, so the gain is no test. It grew the metal in just 2 of 12 more that had been set aside as poorer tests. It grew a conducting nitride in 2 of 10 that did, and only from 450 °C. Of 28 that gave an oxide, another nitride or nothing, it wrongly grew the conductor in 11 (4 with that crowding), and nothing in 14. With O₂ or O₃ as the only co-reactant, all 12 processes of Co, Cu, Ni and W really gave oxides, but it gave the metal in 7. It was off by a mean 122 K (23% of the absolute temperature; +89 K with its sign) in 11 lowest reported temperatures of growth, most of all on the nitrides, against 79 K for guessing their median. In 11 temperatures of decomposition, many only bounds and none on Cu or Ni, it was off by 264 K (51%; +264 K), or 135 K (26%; +84 K) with graphite, against 66 K. Those figures count as 650 °C the 2 that didn't grow below that, and the 7 that didn't decompose (1 with graphite).", "Against the tabulated enthalpies of 26 whole reactions of 12 precursors (halides, carbonyls and RuO₄), for each molecule of precursor, the mean absolute error was 1.57 eV (47% of the mean size) in rev-vdW-DF2, 1.59 (47%) in r²SCAN+rVV10, 1.94 (57%) in optB88-vdW and 1.76 (52%) in RPBE. Every one was too far uphill in every method, so the methods' spread doesn't show this error. VASP repeated three of them in all but RPBE, and was a further 0.05 to 0.36 eV uphill (2% to 13% of the error). In rev-vdW-DF2, 93 differences between them of over 0.3 eV (5.1 on average) were 15% off, and 95% had the right sign. So rev-vdW-DF2 missed our pass mark (0.5 eV and 15%). For 3 that burn two precursors' ligands, the mean absolute error was 5.53 eV (8.9% of the mean size) in rev-vdW-DF2, 4.46 (7.1%) in r²SCAN+rVV10, 5.67 (9.1%) in optB88-vdW and 4.88 (7.8%) in RPBE. So rev-vdW-DF2 missed our pass mark (the same).", "Against 15 barriers of small molecules on Ru, Rh, Ir and NiAl, derived from measurements (three are those of functionals that match molecular beams, one of them RPBE), the mean absolute error was 0.41 eV (46% of the mean size) in rev-vdW-DF2, 0.50 (55%) in r²SCAN+rVV10, 0.35 (39%) in optB88-vdW and 0.16 (18%) in RPBE. On average rev-vdW-DF2 put the 7 from the gas 0.56 eV (77%) too low, the 5 splittings on the surface 0.29 eV (31%) too low and the 3 recombinations 0.28 eV (22%) too high. In rev-vdW-DF2, 29 differences between them of over 0.2 eV (0.87 on average) were 58% off, and 86% had the right sign. So rev-vdW-DF2 missed our pass mark (0.2 eV and 25%, with differences under 50% off and 85% right in sign). RPBE met it. Trends between faces are barely tested. No measured case had a halogen, a precursor or a large ligand, or was on Mo or a silicide.", "Against 9 binding energies of H, O and small molecules on Ru, Rh and Ir, derived from measurements, the mean absolute error was 0.33 eV (29% of the mean size) in rev-vdW-DF2, 0.49 (43%) in r²SCAN+rVV10, 0.33 (29%) in optB88-vdW and 0.29 (25%) in RPBE. In rev-vdW-DF2, all of them were too strong. RPBE's error is mostly that of NH₃ and two alkanes, which it binds too weakly or not at all. In rev-vdW-DF2, 7 differences between them of over 0.2 eV (0.61 on average) were 25% off, and 100% had the right sign. So rev-vdW-DF2 missed our pass mark (0.2 eV and 25%, with differences under 50% off and 85% right in sign). Trends between faces are barely tested. No measured case had a halogen, a precursor or a large ligand, or was on Mo or a compound."], "this_network": {"fragments": 76, "steps": {"with a saddle": 114, "with an estimated top": 4, "dropped, since a fragment of theirs falls apart by itself": 1}, "layers": 18}, "how_steps_are_given": "Each functional's list is the reaction energy and the barrier (electronic, in eV), and log10 of the rate constant per second at 200, 300 and 400 °C. All are for the bare face, and count from reactants that lie apart, so crowding changes them. A rate is the constant times each reactant's coverage, and a landing's is for one site at its dose's pressure. The bonds and the prefactor are rev-vdW-DF2's, and the prefactor goes with the electronic barrier at 300 °C. The lists of fastest steps rank only scissions, chosen transfers and desorption, and not additions or most other reverse steps, which may be faster.", "cycle": {"simulation": "rev-vdW-DF2's at 300 °C", "outcome": "self-limited growth, with solid TiN favoured", "its last cycle's balance for each Ti atom, to two figures, without traces but with side reactions, which an endless supply of gas can make huge": "1.2 Ti(N(CH3)2)4(g) + 24 SiHCl3(g) → 0.022 Ti5Si3(s) + 0.18 Ti5Si4(s) + 0.25 TiCl4(g) + 0.36 SiCl4(g) + 3.6 CH3NCH2(g) + 23 SiCl2(g) + 0.59 C2H4(g) + 1.4 HCN(g) + 3.8 H2(g) + 0.18 CH4(g) + 24 HCl(g)", "route": "One closed route along that cycle's net flows, for one unit of Ti5Si4. Others run beside it, so its net reaction needn't be the balance. On balance this route takes up no H2.", "net": {"reaction": "5 Ti(N(CH3)2)4(g) + 4 SiHCl3(g) → Ti5Si4(s) + 20 CH3NCH2(g) + 6 H2(g) + 12 HCl(g)", "electronic energy, and free energy at 200, 300 and 400 °C with each gas at 1 bar, in eV": {"rev-vdW-DF2": [34.76, 11.87, 7.81, 3.73], "r²SCAN+rVV10": [38.2, 15.31, 11.25, 7.17], "optB88-vdW": [36.3, 13.4, 9.34, 5.27], "RPBE": [29.37, 6.47, 2.41, -1.67]}, "agreement": "The functionals agree on the sign at 300 °C, where they differ by up to 8.84 eV, or 115% of its mean size.", "by_other_methods": {"about": "Enthalpy at 298 K, partly from measurement. The gases and the solid's free atoms are in each method, in Gaussians, with rev-vdW-DF2's vibrations. The atoms condense by their elements' measured enthalpies of sublimation (CRC Handbook, 2000), and a compound forms from its elements in rev-vdW-DF2. It has no spin–orbit coupling, whose lowering of a heavy atom would put deposition further downhill. No rate or simulation uses it. Against the tabulated enthalpies of 12 reductions of gaseous halides and oxides by H₂, the mean absolute error was 0.46 eV (20% of the mean size) in ωB97M-V, 0.55 (23%) in ωB97M(2) and 0.35 (15%) in CCSD(T). So ωB97M-V missed our pass mark (0.5 eV and 15%). On the 26 reactions by which the slabs' methods were checked, the mean absolute error was 0.72 eV (21% of the mean size) in ωB97M-V, 0.85 (25%) in ωB97M(2) and 0.32 (9.4%) in CCSD(T). On the 3 that burn ligands, the mean absolute error was 1.68 eV (2.7% of the mean size) in ωB97M-V, 1.68 (2.7%) in ωB97M(2) and 0.32 (2.1%) in CCSD(T) (on the 1 that gave a value). No scored case had Rh or Ir.", "enthalpy_at_25_°C_eV": {"CCSD(T)": 31.08, "ωB97M-V": 28.64, "ωB97M(2)": 30.5}}}, "doses": [{"dose": "Ti(N(CH3)2)4", "sum": "3 Ti5Si4(s) + 5 Ti(N(CH3)2)4(g) → 4 Ti5Si3(s) + 20 CH3NCH2(g) + 10 H2(g)", "steps": [{"step": "Ti(N(CH3)2)4(g) → Ti(N(CH3)2)4*", "times": "5", "rev-vdW-DF2": [-1.87, 0.0, 3.7, 3.7, 3.7], "r²SCAN+rVV10": [-2.05, 0.0, 3.7, 3.7, 3.7], "optB88-vdW": [-2.05, 0.0, 3.7, 3.7, 3.7], "RPBE": [0.63, 0.63, -12.9, -11.5, -10.4]}, {"step": "Ti(N(CH3)2)4* → Ti(N(CH3)2)3* + N(CH3)2*", "times": "5", "rev-vdW-DF2": [-0.96, 0.0, 11.8, 11.8, 11.8], "r²SCAN+rVV10": [-0.93, 0.0, 11.7, 11.7, 11.7], "optB88-vdW": [-0.81, 0.0, 11.9, 11.9, 11.9], "RPBE": [-0.81, 0.0, 12.5, 12.4, 12.3], "bonds_at_the_saddle": "Ti–N 2.72 Å", "log10_prefactor": 11.8}, {"step": "Ti(N(CH3)2)3* → Ti(N(CH3)2)2* + N(CH3)2*", "times": "5", "rev-vdW-DF2": [0.4, 0.94, 4.4, 6.2, 7.4], "r²SCAN+rVV10": [0.5, 0.96, 4.3, 6.0, 7.3], "optB88-vdW": [0.51, 0.92, 4.6, 6.3, 7.5], "RPBE": [0.48, 0.66, 7.4, 8.6, 9.5], "bonds_at_the_saddle": "Ti–N 3.58 Å", "log10_prefactor": 14.5}, {"step": "Ti(N(CH3)2)2* → Ti(CH3NCH2)(N(CH3)2)* + H*", "times": "5", "rev-vdW-DF2": [0.11, 0.67, 7.0, 8.0, 8.8], "r²SCAN+rVV10": [0.1, 0.73, 6.3, 7.5, 8.3], "optB88-vdW": [0.11, 0.69, 6.7, 7.8, 8.6], "RPBE": [0.21, 0.76, 6.0, 7.2, 8.0], "bonds_at_the_saddle": "C–H 1.65 Å", "log10_prefactor": 13.9}, {"step": "Ti(CH3NCH2)(N(CH3)2)* → Ti(N(CH3)2)* + CH3NCH2*", "times": "5", "rev-vdW-DF2": [1.0, 1.34, -1.3, 1.2, 3.0], "r²SCAN+rVV10": [1.05, 1.42, -2.2, 0.4, 2.3], "optB88-vdW": [1.09, 1.32, -1.2, 1.3, 3.1], "RPBE": [1.13, 1.26, -0.5, 1.9, 3.5], "bonds_at_the_saddle": "Ti–N 3.58 Å", "log10_prefactor": 13.0}, {"step": "Ti(N(CH3)2)* → Ti(CH3NCH2)* + H*", "times": "5", "rev-vdW-DF2": [0.21, 0.72, 5.8, 6.9, 7.6], "r²SCAN+rVV10": [0.34, 0.87, 4.3, 5.6, 6.6], "optB88-vdW": [0.29, 0.84, 4.6, 5.8, 6.8], "RPBE": [0.39, 0.89, 4.0, 5.4, 6.4], "bonds_at_the_saddle": "C–H 1.53 Å", "log10_prefactor": 13.2}, {"step": "Ti(CH3NCH2)* → Ti* + CH3NCH2*", "times": "5", "rev-vdW-DF2": [0.77, 1.25, 0.2, 2.4, 4.0], "r²SCAN+rVV10": [0.71, 1.2, 0.6, 2.8, 4.4], "optB88-vdW": [0.83, 1.24, 0.2, 2.5, 4.1], "RPBE": [0.93, 1.32, -0.6, 1.8, 3.5], "bonds_at_the_saddle": "Ti–N 3.20 Å", "log10_prefactor": 13.4}, {"step": "N(CH3)2* → CH3NCH2* + H*", "times": "10", "rev-vdW-DF2": [0.1, 0.96, 4.1, 5.6, 6.7], "r²SCAN+rVV10": [0.16, 1.05, 3.1, 4.8, 6.0], "optB88-vdW": [0.2, 1.04, 3.2, 4.9, 6.1], "RPBE": [0.38, 1.08, 2.8, 4.5, 5.8], "bonds_at_the_saddle": "C–H 1.74 Å", "log10_prefactor": 14.1}, {"step": "CH3NCH2* → CH3NCH2(g)", "times": "20", "rev-vdW-DF2": [1.72, 1.72, 0.3, 3.3, 5.5], "r²SCAN+rVV10": [1.78, 1.78, -0.3, 2.9, 5.1], "optB88-vdW": [1.66, 1.66, 1.0, 3.9, 6.0], "RPBE": [0.65, 0.65, 11.7, 12.8, 13.1], "log10_prefactor": 18.5}, {"step": "2 H* → H2*", "times": "10", "rev-vdW-DF2": [0.11, 0.74, 6.3, 7.6, 8.5], "r²SCAN+rVV10": [0.14, 0.79, 5.8, 7.2, 8.2], "optB88-vdW": [0.07, 0.74, 6.3, 7.6, 8.6], "RPBE": [-0.01, 0.69, 6.8, 8.0, 8.9], "bonds_at_the_saddle": "H–H 1.36 Å", "log10_prefactor": 14.1}, {"step": "H2* → H2(g)", "times": "10", "rev-vdW-DF2": [0.38, 0.38, 11.3, 11.9, 12.2], "r²SCAN+rVV10": [0.42, 0.42, 10.9, 11.5, 12.0], "optB88-vdW": [0.36, 0.36, 11.6, 12.1, 12.4], "RPBE": [0.17, 0.17, 13.0, 13.1, 13.1], "log10_prefactor": 15.2}, {"step": "Ti* → Ti(s)", "times": "5", "reaction_energy_eV": {"rev-vdW-DF2": -1.12, "r²SCAN+rVV10": -0.99, "optB88-vdW": -1.12, "RPBE": -1.08}}, {"step": "Ti5Si4(s) → Ti5Si3(s) + Si*", "times": "3", "reaction_energy_eV": {"rev-vdW-DF2": 1.2, "r²SCAN+rVV10": 1.29, "optB88-vdW": 1.22, "RPBE": 1.15}}, {"step": "1/2 Ti(s) + Si* → 1/2 TiSi2(s)", "times": "10", "reaction_energy_eV": {"rev-vdW-DF2": -1.04, "r²SCAN+rVV10": -1.15, "optB88-vdW": -0.98, "RPBE": -1.05}}, {"step": "5/7 TiSi2(s) → 1/7 Ti5Si3(s) + Si*", "times": "7", "reaction_energy_eV": {"rev-vdW-DF2": 0.51, "r²SCAN+rVV10": 0.55, "optB88-vdW": 0.45, "RPBE": 0.52}}]}, {"dose": "SiHCl3", "sum": "4 Ti5Si3(s) + 4 SiHCl3(g) → 4 Ti5Si4(s) + 4 HCl(g) + 8 Cl*", "steps": [{"step": "SiHCl3(g) → SiHCl3*", "times": "4", "rev-vdW-DF2": [-1.45, 0.0, 4.8, 4.8, 4.8], "r²SCAN+rVV10": [-1.39, 0.0, 4.8, 4.8, 4.8], "optB88-vdW": [-1.4, 0.0, 4.8, 4.8, 4.8], "RPBE": [-0.21, 0.0, 2.9, 2.7, 2.5]}, {"step": "SiHCl3* → SiCl3* + H*", "times": "4", "rev-vdW-DF2": [-0.38, 0.02, 12.9, 12.9, 12.9], "r²SCAN+rVV10": [-0.33, 0.03, 12.9, 12.9, 12.9], "optB88-vdW": [-0.41, 0.02, 12.9, 12.9, 12.9], "RPBE": [-0.35, 0.03, 12.8, 12.8, 12.8], "bonds_at_the_saddle": "Si–H 1.83 Å", "log10_prefactor": 13.1}, {"step": "SiCl3* → SiCl2* + Cl*", "times": "4", "rev-vdW-DF2": [-0.13, 0.12, 11.6, 11.8, 12.0], "r²SCAN+rVV10": [-0.04, 0.17, 11.1, 11.4, 11.6], "optB88-vdW": [-0.14, 0.1, 11.8, 12.0, 12.1], "RPBE": [-0.04, 0.12, 11.6, 11.8, 12.0], "bonds_at_the_saddle": "Si–Cl 2.85 Å", "log10_prefactor": 12.9}, {"step": "SiCl2* → SiCl* + Cl*", "times": "4", "rev-vdW-DF2": [0.0, 0.14, 11.4, 11.7, 11.8], "r²SCAN+rVV10": [0.02, 0.24, 10.4, 10.8, 11.1], "optB88-vdW": [-0.06, 0.11, 11.8, 12.0, 12.1], "RPBE": [-0.08, 0.17, 11.1, 11.4, 11.6], "bonds_at_the_saddle": "Cl–Si 2.88 Å", "log10_prefactor": 12.9}, {"step": "SiCl* → Cl* + Si*", "times": "4", "rev-vdW-DF2": [-0.25, 0.12, 11.6, 11.8, 12.0], "r²SCAN+rVV10": [-0.33, 0.16, 11.2, 11.5, 11.7], "optB88-vdW": [-0.25, 0.14, 11.4, 11.7, 11.8], "RPBE": [-0.32, 0.16, 11.2, 11.5, 11.7], "bonds_at_the_saddle": "Si–Cl 2.63 Å", "log10_prefactor": 12.9}, {"step": "Ti5Si3(s) + Si* → Ti5Si4(s)", "times": "4", "reaction_energy_eV": {"rev-vdW-DF2": -1.2, "r²SCAN+rVV10": -1.29, "optB88-vdW": -1.22, "RPBE": -1.15}}, {"step": "Cl* + H* → HCl*", "times": "4", "rev-vdW-DF2": [1.24, 1.25, 0.2, 2.6, 4.3], "r²SCAN+rVV10": [1.26, 1.26, 0.0, 2.5, 4.2], "optB88-vdW": [1.28, 1.29, -0.3, 2.2, 4.0], "RPBE": [1.12, 1.13, 1.5, 3.7, 5.2], "bonds_at_the_saddle": "Cl–H 1.31 Å", "log10_prefactor": 13.6}, {"step": "HCl* → HCl(g)", "times": "4", "rev-vdW-DF2": [0.47, 0.47, 9.9, 10.6, 11.1], "r²SCAN+rVV10": [0.51, 0.51, 9.5, 10.3, 10.8], "optB88-vdW": [0.49, 0.49, 9.7, 10.5, 11.0], "RPBE": [0.07, 0.07, 13.0, 13.1, 13.1], "log10_prefactor": 14.8}]}, {"dose": "H2", "sum": "4 H2(g) + 8 Cl* → 8 HCl(g)", "steps": [{"step": "H2(g) → H2*", "times": "4", "rev-vdW-DF2": [-0.38, 0.0, 5.8, 5.7, 5.7], "r²SCAN+rVV10": [-0.42, 0.0, 5.8, 5.7, 5.7], "optB88-vdW": [-0.36, 0.0, 5.8, 5.7, 5.7], "RPBE": [-0.17, 0.0, 5.1, 5.0, 5.0]}, {"step": "H2* → 2 H*", "times": "4", "rev-vdW-DF2": [-0.11, 0.64, 7.4, 8.4, 9.1], "r²SCAN+rVV10": [-0.14, 0.65, 7.3, 8.3, 9.0], "optB88-vdW": [-0.07, 0.67, 7.1, 8.1, 8.8], "RPBE": [0.01, 0.71, 6.7, 7.8, 8.6], "bonds_at_the_saddle": "H–H 1.36 Å", "log10_prefactor": 14.0}, {"step": "Cl* + H* → HCl*", "times": "8", "values": "as above"}, {"step": "HCl* → HCl(g)", "times": "8", "values": "as above"}]}]}, "competing_reactions": {"fastest_steps_of_each_reactant_and_ligand": {"Ti(N(CH3)2)4*": [{"step": "Ti(N(CH3)2)4* → Ti(N(CH3)2)3* + N(CH3)2*", "values": "as above"}, {"step": "Ti(N(CH3)2)4* → Ti(CH3NCH2)(N(CH3)2)3* + H*", "rev-vdW-DF2": [-0.03, 0.67, 7.0, 8.0, 8.7], "r²SCAN+rVV10": [0.04, 0.75, 6.2, 7.3, 8.1], "optB88-vdW": [0.19, 0.75, 6.1, 7.3, 8.1], "RPBE": [0.69, 0.77, 5.2, 6.3, 7.0], "bonds_at_the_saddle": "C–H 1.72 Å", "log10_prefactor": 13.9}, {"step": "Ti(N(CH3)2)4* + H* → Ti(N(CH3)2)3* + HN(CH3)2*", "rev-vdW-DF2": [-1.27, 0.65, 6.4, 7.6, 8.5], "r²SCAN+rVV10": [-1.31, 0.75, 5.4, 6.8, 7.8], "optB88-vdW": [-1.16, 0.73, 5.5, 6.9, 7.9], "RPBE": [-1.39, 0.51, 7.9, 8.9, 9.6], "bonds_at_the_saddle": "Ti–N 3.82 Å, N–H 1.49 Å", "log10_prefactor": 13.4}, {"step": "Ti(N(CH3)2)4* → Ti(N(CH3)2)4(g)", "rev-vdW-DF2": [1.87, 1.87, 3.0, 6.3, 8.5], "r²SCAN+rVV10": [2.05, 2.05, 1.1, 4.7, 7.2], "optB88-vdW": [2.05, 2.05, 1.1, 4.7, 7.1], "RPBE": [-0.63, 0.0, 13.0, 13.1, 13.1], "log10_prefactor": 22.7}], "SiHCl3*": [{"step": "SiHCl3* → SiCl3* + H*", "values": "as above"}, {"step": "SiHCl3* → SiHCl2* + Cl*", "rev-vdW-DF2": [-0.63, 0.2, 10.3, 10.7, 11.0], "r²SCAN+rVV10": [-0.57, 0.29, 9.4, 10.0, 10.4], "optB88-vdW": [-0.73, 0.16, 10.8, 11.1, 11.3], "RPBE": [-0.63, 0.2, 10.3, 10.7, 11.0], "bonds_at_the_saddle": "Si–Cl 2.98 Å", "log10_prefactor": 12.5}, {"step": "SiHCl3* → SiHCl3(g)", "rev-vdW-DF2": [1.45, 1.45, 1.7, 4.3, 6.1], "r²SCAN+rVV10": [1.39, 1.39, 2.4, 4.8, 6.5], "optB88-vdW": [1.4, 1.4, 2.3, 4.8, 6.5], "RPBE": [0.21, 0.21, 13.0, 13.1, 13.1], "log10_prefactor": 17.1}], "H2*": [{"step": "H2* → H2(g)", "values": "as above"}, {"step": "H2* → 2 H*", "values": "as above"}], "N(CH3)2*": [{"step": "N(CH3)2* → CH3NCH2* + H*", "values": "as above"}]}, "the_precursor_alone": {"about": "One dose and purge of the precursor on the clean face at 400 °C, in rev-vdW-DF2's simulation.", "gases_given_off_less_taken_up_per_nm2": {"H2(g)": 15, "HCN(g)": 3.8, "CH3NCH2(g)": 2.8, "Ti(N(CH3)2)4(g)": -2.1, "HN(CH3)2(g)": 0.33, "C2H2(g)": 0.026}, "left_on_each_nm2": {"C2*": 3.4, "N*": 1.5}, "one_of_its_routes": "4 TiSi(s) + Ti(N(CH3)2)4(g) → Ti5Si4(s) + 4 CH3NCH2(g) + 2 H2(g)", "steps": [{"step": "Ti(N(CH3)2)4(g) → Ti(N(CH3)2)4*", "values": "as above"}, {"step": "Ti(N(CH3)2)4* → Ti(N(CH3)2)3* + N(CH3)2*", "values": "as above"}, {"step": "Ti(N(CH3)2)3* → Ti(N(CH3)2)2* + N(CH3)2*", "values": "as above"}, {"step": "Ti(N(CH3)2)2* → Ti(CH3NCH2)(N(CH3)2)* + H*", "values": "as above"}, {"step": "Ti(CH3NCH2)(N(CH3)2)* → Ti(N(CH3)2)* + CH3NCH2*", "values": "as above"}, {"step": "Ti(N(CH3)2)* → Ti(CH3NCH2)* + H*", "values": "as above"}, {"step": "Ti(CH3NCH2)* → Ti* + CH3NCH2*", "values": "as above"}, {"step": "N(CH3)2* → CH3NCH2* + H*", "times": "2", "values": "as above"}, {"step": "CH3NCH2* → CH3NCH2(g)", "times": "4", "values": "as above"}, {"step": "2 H* → H2*", "times": "2", "values": "as above"}, {"step": "H2* → H2(g)", "times": "2", "values": "as above"}, {"step": "Ti* → Ti(s)", "values": "as above"}, {"step": "5 TiSi(s) → Ti5Si4(s) + Si*", "times": "4/5", "reaction_energy_eV": {"rev-vdW-DF2": 0.77, "r²SCAN+rVV10": 0.93, "optB88-vdW": 0.72, "RPBE": 0.78}}, {"step": "1/2 Ti(s) + Si* → 1/2 TiSi2(s)", "times": "2", "values": "as above"}, {"step": "5/6 TiSi2(s) → 1/6 Ti5Si4(s) + Si*", "times": "6/5", "reaction_energy_eV": {"rev-vdW-DF2": 0.4, "r²SCAN+rVV10": 0.43, "optB88-vdW": 0.32, "RPBE": 0.41}}]}, "by_thermodynamics": {"about": "Each reactant's most favourable overall reaction by itself or with the film, whatever its rate, among the calculated solids and this network's gases, by rev-vdW-DF2's free energy at 300 °C.", "Ti(N(CH3)2)4": {"reaction": "22 TiSi(s) + Ti(N(CH3)2)4(g) → 11 TiSi2(s) + 8 TiC(s) + 4 TiN(s) + 12 H2(g)", "electronic energy, and free energy at 200, 300 and 400 °C with each gas at 1 bar, in eV": {"rev-vdW-DF2": [-8.99, -17.62, -18.85, -20.09], "r²SCAN+rVV10": [-8.14, -16.77, -17.99, -19.24], "optB88-vdW": [-8.76, -17.4, -18.62, -19.86], "RPBE": [-3.68, -12.32, -13.54, -14.78]}, "agreement": "The functionals agree on the sign at 300 °C, where they differ by up to 5.31 eV, or 31% of its mean size."}, "SiHCl3": {"reaction": "5/2 TiSi(s) + SiHCl3(g) → 7/4 TiSi2(s) + 3/4 TiCl4(g) + 1/2 H2(g)", "electronic energy, and free energy at 200, 300 and 400 °C with each gas at 1 bar, in eV": {"rev-vdW-DF2": [-0.43, -0.62, -0.66, -0.69], "r²SCAN+rVV10": [-0.23, -0.43, -0.46, -0.5], "optB88-vdW": [-0.29, -0.48, -0.52, -0.55], "RPBE": [-0.38, -0.57, -0.61, -0.64]}, "agreement": "The functionals agree on the sign at 300 °C, where they differ by up to 0.20 eV, or 36% of its mean size."}, "H2": "none"}, "decomposition_in_the_gas": {"method": "Single points in Gaussian bases in our DFT code, on PBE0-D3(BJ) structures, for the single steps that a search with the learned potential OrbMol-v2 found likeliest. Saddles have transition-state theory's rates, and bonds that break without one a ceiling, from rejoining at every collision. The rates are for 10 Pa of the vapour in 100 Pa of N2, and are forward ones alone, so less is lost where the products rejoin. Surfaces, chains and routes of several steps aren't counted, and can be far faster. Against 5 measured rates of silanes' and aluminium alkyls' eliminations at high pressure, the rates were off by a mean factor of 18.1 in ωB97M-V, 19.8 in PBE0-D3(BJ) and 86.0 in r²SCAN-D4. As free-energy barriers, in ωB97M-V, 8 differences between them of over 0.2 eV (0.68 on average) were 29% off, and 100% had the right sign. So ωB97M-V missed our pass mark (tenfold, with differences under 50% off and 85% right in sign). No transition metal's rate was checked, nor the slowing at low pressure. These rates aren't in the simulation.", "Ti(N(CH3)2)4": {"fastest_at_400_°C": "Ti(N(CH3)2)4 → Ti(CH3NCH2)(N(CH3)2)2 + HN(CH3)2", "log10 of the calculated channels' forward rate per second at 200, 300 and 400 °C": {"ωB97M-V": [-4.0, -1.0, 1.2], "PBE0-D3(BJ)": [-3.4, 0.4, 2.3], "r²SCAN-D4": [-4.3, -0.2, 2.1], "ωB97M(2)": [-3.9, -0.7, 1.4], "CCSD(T)": [-4.5, -0.7, 1.4]}}, "SiHCl3": {"fastest_at_400_°C": "SiHCl3 → SiCl2 + HCl", "log10 of the calculated channels' forward rate per second at 200, 300 and 400 °C": {"ωB97M-V": [-18.0, -12.5, -8.6], "PBE0-D3(BJ)": [-16.2, -11.0, -7.4], "r²SCAN-D4": [-15.6, -10.5, -7.0], "ωB97M(2)": [-18.8, -13.1, -9.2], "CCSD(T)": [-18.4, -12.8, -8.9]}}, "H2": {"fastest_at_400_°C": "H2 → 2 H", "log10 of a ceiling on the calculated channels' forward rate per second at 200, 300 and 400 °C": {"ωB97M-V": [-39.8, -31.6, -25.8], "PBE0-D3(BJ)": [-38.0, -30.1, -24.5], "r²SCAN-D4": [-39.4, -31.3, -25.6], "ωB97M(2)": [-39.8, -31.6, -25.8], "CCSD(T)": [-40.2, -31.9, -26.1]}}}}, "simulated_growth": {"about": "Simulated every 25 °C. Growth is the metal's atoms a nm² in the last cycle, and counts from 0.15. It's unlimited, as in chemical vapour deposition, if it's over 30 or if a dose of the precursor by itself still deposits over a quarter as much after 200 to 1,900 s of it, on the shared steps, which lack any traps or routes that this cycle's add. That deposit may then still be changing, by tenfold or more. What one reactant deposits otherwise is named at about that share, and etching is a net loss of the metal. Such rates assume an endless supply of gas. Self-limited growth needn't be saturated, since the cycle may clear the residues that stop a reactant by itself. A window is where growth is self-limited, the metal's share of the deposit is within 9 at.% of the film's, the precursor doesn't go on depositing with its residues, and no foreign solid is named. One is named only if it's favoured at the end of every dose (in unlimited growth, of the precursor's), among the elements and the incomplete set of compounds, nearly all binary, that were calculated. The face also has to hold over one atom a nm² of each of its foreign elements, even if only in whole ligands, so a solid may be favoured within a window too. Of several, the one that gains most for each of its atoms is named, though another may be more stable. All four functionals put every checked deposition from a halide, a carbonyl or RuO4 too far uphill, by about half of its enthalpy's mean size, so a lack of growth, or etching, may be false even where they agree.", "doubt": "Any metal from the precursor by itself grows at this compound face's rates, though it would soon cover the face, so such growth may be false. The precursor's carbon has no sink in the model's main runs, so any that stays shuts the face, and limits the growth by assumption. A lack of deposition by the precursor alone, or a window's upper end, is therefore no sign that it's stable. In the other limit, if its carbon can also become graphite with no barrier, which may be too easy, the precursor alone first goes on depositing at 200 °C in rev-vdW-DF2. Only bare C atoms and chains become graphite, so any other fragments can jam the face, and delay that by over 100 K. Up to 400 °C the film is etched as TiCl4 in only some functionals (400 °C in rev-vdW-DF2; 325 to 400 °C in optB88-vdW; 350 to 400 °C in RPBE), so that may be their error. Near or below the simulated amounts of N*, DFT's layers rebuild the face or react, so their saturation is unsure, and a real face may go on reacting.", "rev-vdW-DF2": {"outcomes": {"50 to 175 °C": "no growth of TiSi, with solid TiN favoured", "200 to 375 °C": "self-limited growth, with solid TiN favoured", "400 °C": "etching, with solid TiN favoured", "425 °C": "etching, with solid TiN favoured; a dose converts or removes nearly all of the main solid within reach, so the amounts may depend on that assumed depth; the precursor by itself deposits more if its residues can form TiC", "450 to 650 °C": "etching; a dose converts or removes nearly all of the main solid within reach, so the amounts may depend on that assumed depth; the precursor by itself deposits more if its residues can form TiC"}, "°C": [100, 150, 200, 250, 300, 350, 400], "Ti in a cycle": [0, 0.0085, 0.46, 1.3, 1.5, 1.2, -1.2], "Si in a cycle": [0, 0.0094, 0.45, 1.0, 1.2, 0.99, -1.2], "Ti from the precursor alone, with no sink for its carbon": [0, 0, 0.007, 0.0095, 0, 0.0059, 0.014], "the same if its residues can form solids": [0, 0, 0.013, 0.022, 0.35, 0.08, 0.15], "Ti from the precursor alone, if its residues can form solids, and its carbon graphite, with no barrier": [0, 0, 0.2, 2.7, 17, 150, 150], "still_changing_in_the_last_cycle": "225 to 325 °C", "C left in broken ligands by its first dose": [2.9, 4.4, 4.5, 5.8, 7.8, 7.8, 6.7], "at_175_°C_where_the_cycles_give_no_growth": {"left_on_each_nm2": {"Cl*": 4.4, "Ti(CH3NCH2)(N(CH3)2)*": 1.9, "N*": 1.1, "Si*": 0.49}, "most_limiting_step": "Ti(CH3NCH2)* → Ti* + CH3NCH2*, in the dose and purge of SiHCl3. Its barrier on the bare face is 1.25 eV. Made ten times faster both ways, it raises the growth a few cycles later from 0.099 to 0.17, the most of 30 tried that pile up no residue. Over the last 20 of 200 more cycles the mean growth is 0.15 with that haste, and 0.091 without. It makes a bare adatom, which real growth may not need."}}, "r²SCAN+rVV10": {"outcomes": {"50 to 200 °C": "no growth of TiSi, with solid TiN favoured", "225 to 325 °C": "self-limited growth, with solid TiN favoured", "350 to 375 °C": "self-limited growth, with solid TiN favoured; the precursor by itself deposits more if its residues can form TiC", "400 to 500 °C": "self-limited growth, with solid TiN favoured; a dose converts or removes nearly all of the main solid within reach, so the amounts may depend on that assumed depth; the precursor by itself deposits more if its residues can form TiC", "525 °C": "etching, with solid TiN favoured; a dose converts or removes nearly all of the main solid within reach, so the amounts may depend on that assumed depth; the precursor by itself deposits more if its residues can form TiC", "550 to 650 °C": "etching; a dose converts or removes nearly all of the main solid within reach, so the amounts may depend on that assumed depth; the precursor by itself deposits more if its residues can form TiC"}, "°C": [100, 150, 200, 250, 300, 350, 400], "Ti in a cycle": [0, 0, 0.11, 0.82, 1.4, 1.2, 2.1], "Si in a cycle": [0, 0, 0.11, 0.82, 1.4, 1.2, 2.1], "Ti from the precursor alone, with no sink for its carbon": [0, 0, 0.02, 0.0084, 0.015, 0.042, 0.06], "the same if its residues can form solids": [0, 0, 0.02, 0.013, 0.048, 1.5, 3.6], "Ti from the precursor alone, if its residues can form solids, and its carbon graphite, with no barrier": [0, 0, 0.02, 0.84, 4.7, 35, 230], "still_changing_in_the_last_cycle": "250 to 375 °C", "C left in broken ligands by its first dose": [0.51, 3.3, 4.5, 5.0, 6.1, 7.7, 7.5], "at_200_°C_where_the_cycles_give_no_growth": {"left_on_each_nm2": {"Cl*": 4.1, "Ti(CH3NCH2)(N(CH3)2)*": 1.8, "N*": 1.2, "NH*": 0.2}, "most_limiting_step": "Ti(CH3NCH2)(N(CH3)2)* → Ti(N(CH3)2)* + CH3NCH2*, in the dose and purge of SiHCl3. Its barrier on the bare face is 1.42 eV. Made ten times faster both ways, it raises the growth a few cycles later from 0.11 to 0.18, the most of 33 tried that pile up no residue. Over the last 20 of 200 more cycles the mean growth is 0.17 with that haste, and 0.11 without."}}, "optB88-vdW": {"outcomes": {"50 to 175 °C": "no growth of TiSi, with solid TiN favoured", "200 to 275 °C": "self-limited growth, with solid TiN favoured", "300 °C": "self-limited growth, with solid TiN favoured; the precursor by itself deposits more if its residues can form TiC", "325 to 375 °C": "etching, with solid TiN favoured; the precursor by itself deposits more if its residues can form TiC", "400 °C": "etching, with solid TiN favoured; a dose converts or removes nearly all of the main solid within reach, so the amounts may depend on that assumed depth; the precursor by itself deposits more if its residues can form TiC", "425 to 650 °C": "etching; a dose converts or removes nearly all of the main solid within reach, so the amounts may depend on that assumed depth; the precursor by itself deposits more if its residues can form TiC"}, "°C": [100, 150, 200, 250, 300, 350, 400], "Ti in a cycle": [0, 0, 0.22, 0.53, 0.7, -1.5, -4.7], "Si in a cycle": [-0.009, 0, 0.17, 0.41, 0.53, -1.5, -4.7], "Ti from the precursor alone, with no sink for its carbon": [0, 0, 0.039, 0.082, 0.092, 0.16, 1.2], "the same if its residues can form solids": [0, 0, 0.043, 0.071, 8.4, 55, 38], "Ti from the precursor alone, if its residues can form solids, and its carbon graphite, with no barrier": [0, 0, 0.075, 2.4, 15, 120, 770], "still_changing_in_the_last_cycle": "100 to 150 and 225 to 375 °C", "where_the_film_loses_almost_only_Si,_which_can't_last": "75 °C", "C left in broken ligands by its first dose": [1.7, 4.6, 4.5, 5.5, 6.2, 7.5, 7.4], "at_175_°C_where_the_cycles_give_no_growth": {"left_on_each_nm2": {"Cl*": 4.9, "Ti(CH3NCH2)(N(CH3)2)*": 1.8, "N*": 0.98, "CH3N*": 0.28}}}, "RPBE": {"outcomes": {"50 to 325 °C": "no growth of TiSi", "350 to 400 °C": "etching", "425 to 650 °C": "etching; a dose converts or removes nearly all of the main solid within reach, so the amounts may depend on that assumed depth"}, "°C": [100, 150, 200, 250, 300, 350, 400], "Ti in a cycle": [0, 0, 0, 0, -0.047, -0.33, -1.9], "Si in a cycle": [0, 0, 0, 0, -0.047, -0.33, -1.9], "Ti from the precursor alone, with no sink for its carbon": [0, 0, 0, 0, 0, 0, 0], "Ti from the precursor alone, if its residues can form solids, and its carbon graphite, with no barrier": [0, 0, 0, 0, 0, 0, 0], "C left in broken ligands by its first dose": [0, 0, 0, 0, 0, 0, 0], "at_325_°C_where_the_cycles_give_no_growth": {"left_on_each_nm2": {}}}, "rev-vdW-DF2, if every adsorbate crowds every other": {"50 °C": "no growth of TiSi, with solid TiC favoured", "75 °C": "no growth of TiSi, with solid TiN favoured", "100 °C": "no growth of TiSi, with solid C favoured", "125 to 175 °C": "no growth of TiSi, with solid TiN favoured", "200 °C": "no growth of TiSi, with solid TiCl3 favoured", "225 °C": "unlimited growth, with solid TiN favoured; the precursor by itself deposits more if its residues can form TiC", "250 °C": "self-limited growth, with solid TiN favoured", "275 °C": "unlimited growth, with solid TiN favoured", "300 to 325 °C": "unlimited growth, off the film's composition, with solid TiN favoured; the precursor by itself deposits more if its residues can form TiC", "350 to 450 °C": "unlimited growth, with solid TiN favoured; the precursor by itself deposits more if its residues can form TiC", "475 °C": "etching, with solid TiN favoured; a dose converts or removes nearly all of the main solid within reach, so the amounts may depend on that assumed depth; the precursor by itself deposits more if its residues can form TiC", "500 to 550 °C": "etching; a dose converts or removes nearly all of the main solid within reach, so the amounts may depend on that assumed depth; the precursor by itself deposits more if its residues can form TiC", "575 to 650 °C": "etching; a dose converts or removes nearly all of the main solid within reach, so the amounts may depend on that assumed depth"}, "rev-vdW-DF2, if a metal atom can join or leave the film with one halogen, as at a kink": {"50 to 200 °C": "no growth of TiSi, with solid TiN favoured", "225 to 250 °C": "etching, with solid TiN favoured", "275 to 300 °C": "etching; a dose converts or removes nearly all of the main solid within reach, so the amounts may depend on that assumed depth; the precursor by itself deposits more if its residues can form TiC", "325 to 400 °C": "etching; a dose converts or removes nearly all of the main solid within reach, so the amounts may depend on that assumed depth", "425 to 650 °C": "etching; a dose converts or removes nearly all of the main solid within reach, so the amounts may depend on that assumed depth; the precursor by itself deposits more if its residues can form TiC"}}, "one_simulated_cycle": {"about": "Cycle 100 of rev-vdW-DF2's simulation at 300 °C, on each nm². Only the largest amounts are given.", "doses": [{"dose": "Ti(N(CH3)2)4", "gases_given_off_less_taken_up": {"H2(g)": 8.1, "CH3NCH2(g)": 5.4, "HCN(g)": 2.1, "Ti(N(CH3)2)4(g)": -1.9, "HN(CH3)2(g)": 0.0094}, "left_after_its_purge": {"N*": 8.7, "Cl*": 1.2, "C2*": 1.2, "TiCl3*": 0.37}, "change_in_solids": {"Ti5Si3(s)": 1.3, "Ti5Si4(s)": -1.0}}, {"dose": "SiHCl3", "gases_given_off_less_taken_up": {"SiHCl3(g)": -37, "SiCl2(g)": 36, "HCl(g)": 32, "H2(g)": 2.5, "SiCl4(g)": 0.54, "TiCl4(g)": 0.37, "SiH2Cl2(g)": 0.048}, "left_after_its_purge": {"N*": 8.7, "Cl*": 7.3, "C2*": 1.2}, "change_in_solids": {"Ti5Si3(s)": -1.2, "Ti5Si4(s)": 1.2}}, {"dose": "H2", "gases_given_off_less_taken_up": {"H2(g)": -4.9, "HCl(g)": 4.9, "C2H4(g)": 0.9, "CH4(g)": 0.28, "C2H2(g)": 0.043, "SiHCl3(g)": 0.038, "HCN(g)": 0.015}, "left_after_its_purge": {"N*": 8.7, "Cl*": 1.9, "TiCl3*": 0.14, "C2*": 0.096}, "change_in_solids": {"Ti5Si3(s)": -0.078, "Ti5Si4(s)": 0.048}}], "atoms_still_piling_up_in_each_cycle": {"N": 0.031}}, "simulated_window_up_to_400_°C": {"rev-vdW-DF2": "none", "r²SCAN+rVV10": "none", "optB88-vdW": "none", "RPBE": "none", "agreement": "No functional has one.", "rev-vdW-DF2, if every adsorbate crowds every other": "none", "rev-vdW-DF2, if a metal atom can join or leave the film with one halogen, as at a kink": "none", "self-limited growth, without the window's other conditions": {"rev-vdW-DF2": "200 to 375 °C", "r²SCAN+rVV10": "225 to 400 °C", "optB88-vdW": "200 to 300 °C", "RPBE": "none"}}}